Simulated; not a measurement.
{"formula": "NiVTe5", "space_group": "Cmcm", "property": "relaxed structure and formation energy", "method": {"name": "r²SCAN+rVV10", "program": "dft", "known_error": "On layered crystals in our tests, it missed measured formation enthalpies by 0.08 eV per atom and volumes by 1.9% on average. Its competing phases and elements may have used any of our builds. Put on one zero, their energies agreed within 0.13 meV per atom in nine of ten, but about one magnetic run in fifty ended in another state."}, "notes": ["A learned potential took the relaxation's first steps, and DFT finished it. No distortion of lower symmetry was looked for, except any that an order of spins or orbitals brings, so the crystal may be unstable against one.", "The values with spin–orbit coupling rest on a further run, with no atom moved and the spins started along c. All the others leave it out.", "The hull is built from a list of measured and predicted phases of these elements, in the same method. Most of those were relaxed by a learned potential and then loosely by DFT, which in a few left the potential's cell as it was.", "In our tests the cohesive energies of 22 transition metals missed by 0.4 eV per atom on average, and a compound carries its elements' errors in proportion.", "The states at the Fermi level are averaged over about 0.1 eV.", "A label such as Te1 counts that element's sites, in the structure's order.", "The formation energy is relative to ferromagnetic fcc Ni, bcc V and trigonal Te.", "Our list of phases has no other structure of this formula, so none was compared.", "r²SCAN+rVV10 can give a metal moments that are too large, or that the real one lacks, and can choose the wrong order."], "values": {"formation_energy_eV_per_atom": -0.262, "energy_above_hull_meV_per_atom": 77, "cohesive_energy_eV_per_atom": 3.46, "band_gap_eV": 0.0, "states_at_fermi_level_per_eV_per_atom": 0.32, "unenhanced_sommerfeld_coefficient_mJ_per_K2_per_mol_of_atoms": 0.76, "density_g_per_cm3": 7.01, "volume_Å3_per_atom": 25.29, "magnetic_order": "antiferromagnetic", "kind_of_order_is_decided_in_this_method": true, "net_moment_μB_per_formula_unit": 0.0, "formation_energy_with_spin_orbit_eV_per_atom": -0.259, "band_gap_with_spin_orbit_eV": 0.0, "states_at_fermi_level_with_spin_orbit_per_eV_per_atom": 0.35, "dimensions_of_bonding": 2, "is_polar": false, "nearest_neighbours_Å": {"Ni–Te": 2.54, "V–Te": 2.73}, "neighbours": {"Ni": "6 Te (2 at 2.54 and 4 at 2.56 Å) [NiTe₆ octahedron, angles 83 to 97°]", "V": "8 Te (2 at 2.73, 4 at 2.80 and 2 at 2.86 Å)", "Te1": "2 V at 2.73 Å (83° apart)", "Te2": "1 Ni at 2.54 Å, 2 V at 2.80 Å and 1 Te at 3.12 Å", "Te3": "2 Ni at 2.56 Å (90° apart) and 1 V at 2.86 Å"}, "shortest_distances_of_other_pairs_Å": {"Ni–Ni": 3.63, "V–V": 3.63}, "lowest_mixture_of_other_formulas": [{"formula": "NiTe2", "space_group": "P-3m1", "share_of_atoms": 0.429, "formation_energy_eV_per_atom": -0.245, "structure_is_from": "the Materials Project"}, {"formula": "VTe2", "space_group": "Pa-3", "share_of_atoms": 0.429, "formation_energy_eV_per_atom": -0.547, "structure_is_by_analogy": true}, {"formula": "Te", "share_of_atoms": 0.143}], "energy_above_that_mixture_meV_per_atom": 77}, "structure": {"cell": {"a": 3.633, "b": 12.979, "c": 15.016}, "sites": [["Ni", "4a", 0, 0, 0], ["V", "4c", 0, 0.4865, 0.25], ["Te", "4c", 0, 0.8297, 0.25], ["Te", "8f", 0, 0.0981, 0.1461], ["Te", "8f", 0, 0.3937, 0.0772]], "relaxed_in": "r²SCAN+rVV10", "before_relaxation": {"source": "a guess, made by putting other elements into another crystal's structure, and relaxing or resizing it with learned potentials", "space_group": "Cmcm", "cell": {"a": 3.66, "b": 13.695, "c": 14.852}, "sites": [["Ni", "4a", 0, 0, 0], ["V", "4c", 0, 0.4919, 0.25], ["Te", "4c", 0, 0.8426, 0.25], ["Te", "8f", 0, 0.0986, 0.1474], ["Te", "8f", 0, 0.3999, 0.0782]]}}, "notes_on_the_results": {"notes": ["Through its 6 Te, Ni shares edges with 2 Ni and 4 V. Through its 8 Te, V shares faces with 2 V, and edges with 4 Ni.", "The strongest bonds, judged by their lengths, form layers, and the shortest contact between those is Te–Te at 3.84 Å."]}, "run_times": {"relaxation_and_ground_state": ["The learned potential PET-OMat, first guess at the structure, which DFT may not use (14 atoms): 10 s on 4 vCPUs (Intel Xeon).", "r²SCAN+rVV10 single point, 3 runs (14 atoms): from 14 s (120 k-points, light settings) to 26 s (40 k-points, spin-polarised) on 4 vCPUs (AMD EPYC), summing to 57 s.", "r²SCAN+rVV10 single point, 12 runs (light settings): from 8 s (14 atoms, 180 k-points) to 2.1 min (56 atoms, 48 k-points, spin-polarised) on 16 vCPUs (AMD EPYC), summing to 8.1 min.", "r²SCAN+rVV10 relaxation, 8 runs: from 25 s (14 atoms, 324 k-points, 4 steps) to 2.6 min (28 atoms, 160 k-points, spin-polarised, 4 steps) on 16 vCPUs (AMD EPYC), summing to 9.9 min.", "r²SCAN+rVV10 single point with band energies (28 atoms, 160 k-points, bands at 124 k-points, spin-polarised): 3.2 min on 16 vCPUs (AMD EPYC).", "r²SCAN+rVV10 single point with density of states (28 atoms, 30 k-points, 240-point k-mesh for the density of states, spin-polarised): 1.8 min on 16 vCPUs (AMD EPYC).", "r²SCAN+rVV10+SOC single point with density of states (28 atoms, 30 k-points, 240-point k-mesh for the density of states): 5.1 min on 16 vCPUs (AMD EPYC).", "Together these used 7.6 vCPU-hours."]}}